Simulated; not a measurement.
{"formula": "Cs2LiBiCl6", "space_group": "Fm-3m", "property": "Bader charges", "method": {"name": "r²SCAN+rVV10, with Bader's analysis of the density", "program": "our DFT code", "known_error": "In our tests on over 100 crystals, our DFT code's and VASP's mean charges of an element differed by 0.01 e in the median, and by about 0.3 e at most, in perchlorates, where our DFT code's match a calculation with all the electrons."}, "notes": ["A Bader charge is not an oxidation state: in a salt it's usually smaller, and in an alloy it also counts how the atoms share the space.", "Our own script averages the atoms' charges, and gives any maximum of the density on a bond between two like atoms of a non-metal or metalloid to those atoms.", "The values leave out spin–orbit coupling.", "The remaining notes are on the crystal's structure and ground state.", "Without spin–orbit coupling, the gap in r²SCAN+rVV10 of a compound of Pb, Bi or Po can be far wider than the real one, as it is in PbTe and Bi₂Te₃.", "With spin–orbit coupling a gap in r²SCAN+rVV10 is usually too narrow, so it needn't be nearer the real one than the gap without."], "structure": {"cell": {"a": 10.498}, "sites": [["Cs", "8c", 0.25, 0.25, 0.25], ["Li", "4a", 0, 0, 0], ["Bi", "4b", 0.5, 0.5, 0.5], ["Cl", "24e", 0.2432, 0, 0]], "relaxed_in": "r²SCAN+rVV10", "starting_structure": "a calculated one from the Materials Project"}, "values": {"mean_charges_e": {"Cs": 0.88, "Li": 0.92, "Bi": 1.76, "Cl": -0.74}, "mean_basin_volumes_Å3": {"Cs": 37.2, "Li": 3.7, "Bi": 19.4, "Cl": 31.9}}, "ground_state": {"method": "r²SCAN+rVV10", "program": "our DFT code", "energy_above_hull_meV_per_atom": 0, "magnetic_order": "none"}, "run_times": {"this_property": ["Our DFT code, r²SCAN+rVV10 single point with Bader charges (10 atoms, 5×5×5 k-mesh): 16 s on 4 vCPUs (AMD EPYC)."]}}